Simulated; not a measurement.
{"conductor": "Mo3Al (A15)", "space_group": "Pm-3n (223)", "shape": "a free-standing wire along [111]", "atoms_in_the_bare_cut's_repeat": "Al2Mo6", "nominal_diameter_nm_at_r²SCAN's_lattice": 0.42, "series": ["The wires of Mo3Al (A15) along [111]"], "about": "The ballistic conductance counts the channels that are open along the current, with the atoms at rest. It's the most that this perfect periodic structure could pass, with ideal contacts, and isn't a resistivity: a real line conducts far less once it's longer than a mean free path, and roughness can scatter its surface's states most.", "method": "Plane-wave PAW DFT in VASP, in r²SCAN, PBEsol and RPBE, at 450 eV, with the datasets Al and Mo_pv, about 11 Å of vacuum and no dipole correction. The structure is r²SCAN's, and in PBEsol and RPBE it's scaled evenly to that method's own bulk volume, without being relaxed again. The self-consistent run, which gives the work function, has a Gaussian smearing of 0.06 eV, and k-points that span 60 Å or more. In its fixed potential we took the bands and their slopes at 36 k-points in r²SCAN, on a mesh that is 5 times as fine near the Fermi level. Our own script then continued each level linearly across its cell of that mesh, found the chemical potential at 300 K, and averaged the number of open channels over the electrons' energies. The bulk's values are calculated likewise, along the same direction. The nominal diameter and cross-section are those of a cylinder that holds the conductor's atoms at the bulk's mean volume for an atom. The excess energy is at 0 K, over as much of the bulk crystal as its atoms make. 1 fΩ m² is 10⁻¹⁵ Ω m², and one quantum is 77.5 µS.", "structure_found_by": "Of the round cuts of about this diameter through the crystal, we took the one that breaks the fewest bonds for its girth and keeps near the formula, by a count of bonds and not by DFT. It keeps r²SCAN's bulk lattice along its axis, in the shortest repeat. PBEsol relaxed all its atoms, both as cut and from a shaken start with no symmetry. The shaken one ended 0.366 eV lower, and r²SCAN then relaxed that. Longer repeats and other packings weren't searched, so it needn't be the lowest form, and a real wire might reconstruct or break up. r²SCAN's relaxation has 0.1 eV of smearing, and k-points that span 80 Å or more. With those it also tried a start with parallel moments and one with mixed signs. The cell is 0.015 eV lower with moments, so it was relaxed again with them. r²SCAN's final run at that structure had a largest moment of 0.39 μB and a conductance along [111] of 0.166 per fΩ m². Another start ended in a different state, 17.7 meV higher, with a largest moment of 0.54 μB. We then relaxed the wire once more from that start, with k-points that span 150 Å and the final run's smearing, and with each stage taking the last one's density. On those k-points it ended 44 meV below the earlier structure, which wasn't relaxed again, and on the final run's it lay 44 meV below the first state. The results are all at this last structure, where the other methods start from its moments, and take a start from larger ones only if it ends over 3 meV lower. Another magnetic order may be lower still.", "tests": "Our sums gave free electrons' exact conductance within 1% in one, two and three dimensions, but they can miscount at a node or a small gap, usually upwards, unless the mesh there is very fine. Several metals' bulk conductances are within about 1% of those that a second code, our DFT code, gave by another method, and CoSi's and CuAl2's within 3%. A finer mesh moved most tested bulks' by at most about 1%. In six wires, of Cu, Ru, Mo, NiAl, CoSi and NbAs, a cutoff of 600 eV, 5 Å more vacuum or denser k-points in the self-consistent run moved r²SCAN's conductance by at most 1.3%, its excess energy by 0.2% and its work function by 0.09 eV (2%). Two other settings matter more. ", "lab_check": "The conductance hasn't been checked against measurements. The work functions missed our check, on 24 clean faces of ten elements, in films of 1.5 nm or more, against Derry, Kern and Worth's recommended values (as arXiv:1902.07811 quotes them). On average r²SCAN's were 0.28 eV (5.9%) off, PBEsol's 0.20 eV (4.2%) and RPBE's 0.41 eV (8.7%), mostly too low, where our mark was 5%. Their changes between faces were 38 to 43% off, against a mark of 35%, though about 89% had the right sign.", "doubts": ["Some of these results are doubtful; see the notes after them."], "results": {"r²SCAN": {"ballistic_conductance_along": {"[111]": {"in_quanta_of_2e2_over_h": 0.0803, "per_area_of_the_cross_section_per_fOhm_m2": 0.044, "the_bulk's_per_fOhm_m2": 0.512, "over_the_bulk's": 0.0859, "quanta_with_the_chemical_potential_shifted_by_eV": {"-0.2": 0.986, "-0.1": 0.632, "+0.1": 0.529, "+0.2": 0.962}, "conductivity_over_the_bulk's_if_all_states_had_one_lifetime": 0.0407}}, "gap_eV": 0.14, "density_of_states_at_the_chemical_potential_per_eV_and_atom_of_the_conductor": 0.0718, "the_bulk's_density_of_states": 0.425, "work_function_eV": 3.78, "excess_energy_eV_per_atom": 2.574, "excess_energy_per_nominal_surface_J_m2": 2.89, "moments_in_the_atoms'_spheres_muB": {"least": -0.35, "most": 0.57, "sum": 1.38}}, "PBEsol": {"lengths_scaled_by": 0.9939, "ballistic_conductance_along": {"[111]": {"in_quanta_of_2e2_over_h": 0.452, "per_area_of_the_cross_section_per_fOhm_m2": 0.251, "the_bulk's_per_fOhm_m2": 0.497, "over_the_bulk's": 0.505, "quanta_with_the_chemical_potential_shifted_by_eV": {"-0.2": 1.14, "-0.1": 0.923, "+0.1": 0.904, "+0.2": 1.24}, "percent_in_the_up_spin": 34, "conductivity_over_the_bulk's_if_all_states_had_one_lifetime": 0.156}}, "density_of_states_at_the_chemical_potential_per_eV_and_atom_of_the_conductor": 0.647, "the_bulk's_density_of_states": 0.406, "work_function_eV": 3.87, "excess_energy_eV_per_atom": 2.684, "excess_energy_per_nominal_surface_J_m2": 3.05, "moments_in_the_atoms'_spheres_muB": {"least": -0.13, "most": 0.49, "sum": 1.28}}, "RPBE": {"lengths_scaled_by": 1.0081, "ballistic_conductance_along": {"[111]": {"in_quanta_of_2e2_over_h": 0.253, "per_area_of_the_cross_section_per_fOhm_m2": 0.136, "the_bulk's_per_fOhm_m2": 0.502, "over_the_bulk's": 0.271, "quanta_with_the_chemical_potential_shifted_by_eV": {"-0.2": 1.19, "-0.1": 0.821, "+0.1": 0.837, "+0.2": 1.19}, "percent_in_the_up_spin": 25, "conductivity_over_the_bulk's_if_all_states_had_one_lifetime": 0.121}}, "gap_eV": 0.08, "density_of_states_at_the_chemical_potential_per_eV_and_atom_of_the_conductor": 0.305, "the_bulk's_density_of_states": 0.461, "work_function_eV": 3.68, "excess_energy_eV_per_atom": 2.24, "excess_energy_per_nominal_surface_J_m2": 2.47, "moments_in_the_atoms'_spheres_muB": {"least": -0.21, "most": 0.54, "sum": 1.38}}, "PBEsol+SOC": {"no_result": "It's magnetic in PBEsol, and we added spin–orbit coupling only where there are no moments."}}, "agreement_on_the_conductance_per_area": {"[111]": {"range_across_methods_as_percent_of_their_mean": 144, "it_is": "below the bulk's in every method"}}, "inside_the_wire": {"about": "In r²SCAN.", "a_bond_joins_atoms_of_the_ideal_cut_within_A": 3.32, "percent_of_the_bulk's_bonds_lost": 63, "mean_change_in_a_bond's_length_percent": -3.4, "widest_distance_across_between_nuclei_A": 3.4, "percent_of_atoms_that_lost_a_bond": 100}, "structure_in_r²SCAN": {"repeat_A": [[8.5738, 0.0, 0.0]], "currents'_directions": {"[111]": [1.0, 0.0, 0.0]}, "atoms_A": [["Mo", 6.194, 4.605, 6.095], ["Al", -0.422, 2.779, 6.226], ["Al", 3.849, 4.756, 4.892], ["Mo", 2.34, 2.649, 5.679], ["Mo", 1.42, 4.655, 6.111], ["Mo", 1.746, 3.213, 7.977], ["Mo", 3.944, 3.977, 7.433], ["Mo", 5.313, 2.661, 5.916]], "their_moments_muB": [0.54, 0.0, -0.01, 0.26, -0.18, 0.57, 0.55, -0.35]}, "notes_on_the_results": {"doubts": ["In PBEsol the structure from r²SCAN's first relaxation is over 10 meV lower than this one, and has a conductance that differs by over a tenth. So any agreement between the methods rests on this structure.", "An atom moved by 1.7 Å from the ideal cut, so this has partly rebuilt itself, and may no longer have the named faces or the crystal's packing.", "It has moments in r²SCAN, unlike the bulk in these runs. r²SCAN tends to overestimate a metal's moments, so they may be too large or spurious.", "In r²SCAN two starts ended in different states of the spins, and this is the lowest that we found.", "In r²SCAN and RPBE it has a gap, so only thermal carriers conduct, and their number is very unsure, as these functionals usually underestimate gaps. The work function is then counted from within that gap.", "In PBEsol the conductance changes by over half within 0.1 eV of the chemical potential, so a small error in the levels would move it much."]}, "run_times": ["r²SCAN relaxation of a bulk crystal, in VASP, 2 runs (8 atoms): 58 to 125 s each on 16 vCPUs (AMD EPYC).", "r²SCAN bands of a bulk crystal, in VASP (8 atoms): 304 s on 32 vCPUs (AMD EPYC).", "PBEsol relaxation of a bulk crystal, in VASP, 2 runs (8 atoms): 23 to 59 s each on 16 vCPUs (AMD EPYC, Intel Xeon).", "PBEsol bands of a bulk crystal, in VASP (8 atoms): 100 s on 32 vCPUs (AMD EPYC).", "RPBE relaxation of a bulk crystal, in VASP, 2 runs (8 atoms): 22 to 46 s each on 16 vCPUs (AMD EPYC, Intel Xeon).", "RPBE bands of a bulk crystal, in VASP (8 atoms): 127 s on 32 vCPUs (Intel Xeon).", "PBEsol bands with spin–orbit coupling of a bulk crystal, in VASP (8 atoms): 457 s on 32 vCPUs (Intel Xeon).", "PBEsol relaxation of a wire, in VASP, which ended unfinished, 5 runs (8 atoms): 216 to 359 s each on 32 vCPUs (AMD EPYC, Intel Xeon).", "PBEsol relaxation of a wire, in VASP, 2 runs (8 atoms): 143 to 157 s each on 32 vCPUs (AMD EPYC, Intel Xeon).", "r²SCAN relaxation of a wire, in VASP, 2 runs (8 atoms): 302 to 354 s each on 32 vCPUs (AMD EPYC).", "r²SCAN single point of a wire, in VASP, 7 runs (8 atoms): 129 to 1,052 s each on 32 vCPUs (AMD EPYC, Intel Xeon).", "r²SCAN relaxation of a wire, in VASP, which ended unfinished, 3 runs (8 atoms): 455 to 567 s each on 32 vCPUs (AMD EPYC).", "r²SCAN bands of a wire, in VASP (8 atoms): 680 s on 32 vCPUs (Intel Xeon).", "r²SCAN single point of a bulk crystal, in VASP (8 atoms): 122 s on 16 vCPUs (Intel Xeon).", "PBEsol bands of a wire, in VASP, 2 runs (8 atoms): 317 to 385 s each on 32 vCPUs (AMD EPYC).", "PBEsol single point of a wire, in VASP, 2 runs (8 atoms): 44 to 57 s each on 32 vCPUs (AMD EPYC).", "PBEsol single point of a bulk crystal, in VASP (8 atoms): 133 s on 16 vCPUs (AMD EPYC).", "RPBE bands of a wire, in VASP, 2 runs (8 atoms): 365 to 369 s each on 32 vCPUs (AMD EPYC).", "RPBE single point of a wire, in VASP, 2 runs (8 atoms): 49 to 54 s each on 32 vCPUs (AMD EPYC).", "RPBE single point of a bulk crystal, in VASP (8 atoms): 204 s on 16 vCPUs (AMD EPYC).", "r²SCAN relaxation and then bands of a wire, in VASP (8 atoms): 6,125 s on 32 vCPUs (AMD EPYC)."]}